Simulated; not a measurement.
{"material": "amorphous InGaZnO₄", "defect": "interstitial N", "method": "These results are calculated by density functional theory, in the hybrid HSE06 unless a key names another functional. The film is modelled by 6 periodic cells, with no surface, which were chosen from 8 for a low energy and a wide gap. First the learned potential PET-MAD-S 1.6 quenched them from the melt at about 60 K/ps, with springs to keep hot anions from pairing. r²SCAN then aged each by keeping whichever of over 100 local disturbances lowered it, and r²SCAN+rVV10 relaxed it to zero stress. Plain r²SCAN then relaxed its atoms once more. Each site is a random hollow of a cell. The film only relaxes about the defect, and isn't melted or annealed with it, so an impurity that was there during growth may be bonded otherwise. The search can move the defect by a bond or more, and to another place at each charge. Our plane-wave PAW DFT code relaxed each charge at fixed volume and spin, first in r²SCAN (500 eV) from distorted starts and from the neighbouring charges' structures, and then in HSE06 (450 eV) from the best of those, at the k-point (¼, ¼, ¼), with Γ too for the band edges. Spin–orbit coupling and zero-point motion are left out. Charged cells have Kumagai and Oba's correction, and vertical levels that of Gake et al., both in our own code, with the film's dielectric constants from perturbation theory in r²SCAN, at Γ in one to three of its cells.", "known_error": "In our tests, mostly on vacancies, H and main-group guests in oxides and nitrides, a site's thermodynamic level in HSE06 moved by 0.05 eV in VASP at the same structures (root mean square), by 0.2 in a cell four times as large, and by 0.2 with 60% more starts, which moved a mean of six sites by 0.1. Most hardly moved, and a few by 1 eV or more. Those starts moved HSE06's vertical levels by 0.4 eV, and formation energies in both HSE06 and r²SCAN by 0.2, apart from two sites in Si₃N₄. Where we compared them, HSE06's gaps of such cells lay from about 1.5 eV under measured ones (SiO₂ and AlN) to about 1 over (Nb₂O₅), so whether a level near an edge is in a real film's gap isn't settled.", "check_against_measurements": "In HSE06, eleven vertical levels in amorphous oxides were 0.9 eV from measured absorption, photoemission and detrapping energies (root mean square), which misses our bar of 0.6, though an absorption also has the attraction that these leave out. The error in a change was 1.2 eV, against 2.1 for predicting none. HSE06's thermodynamic levels in two silicate glasses failed against redox potentials in melts: under 80% of pairs were in order, and changes were worse than predicting none. A melt compensates each charge and these cells don't, and the errors follow the defect's charge, by about 1 eV for each unit.", "definitions": "A level is the Fermi level at which two relaxed charges are equal in energy, whatever barrier lies between them. A vertical level keeps the atoms of its first charge, and has no attraction between electron and hole. Each method's edges are its own highest filled and lowest empty levels of the same cell with nothing added. They can be tail states, and they and the film's own traps can lie on the miscoordinated atoms that a fast quench leaves. U is the level at which a charge gains an electron less that at which it loses one. It is given only at sites where every carrier is on or beside the defect, so its mean needn't be the difference of the mean levels. A carrier counts as spread if under about half of it lies in a sphere of 15 atoms' volume. So small a cell can't hold a shallow, hydrogen-like state. A state with no unpaired electron is spin-restricted. Each method has its own state of each charge, which is the lowest that it found, except that one with a spread carrier has to be 0.7 eV lower to count, and one with a carrier trapped elsewhere 0.5 eV. Charges that weren't tried can be lower, as the film itself can trap further carriers. A bond is any contact within 0.45 Å of the covalent radii's sum that no third atom bridges at over 80°. Formation energies have the Fermi level at the method's own valence edge, and exchange atoms with N₂ molecules. They leave out what the glass itself gained, where undoing the defect shows a gain. An atom's spin or share is that in its Voronoi cell.", "charges_tried": ["+1", "0", "−1", "−2", "−3"], "site": "6 of 6", "place_angstrom": [6.11, 4.49, 9.82], "the_host_cells_atoms_by_number_of_bonds_in_r2scan": {"Ga": {"4": 10, "5": 4, "6": 1}, "In": {"5": 8, "6": 7}, "O": {"3": 29, "4": 31}, "Zn": {"3": 1, "4": 10, "5": 4}}, "structure_before_relaxing_made_from_the_r2scan_host": {"lattice_angstrom": [[10.852, 0.009, 0.116], [0.005, 11.096, 0.023], [0.115, 0.02, 10.898]], "positions_angstrom": {"Ga1": [1.98, 8.16, 0.97], "Ga2": [5.51, 4.21, 3.62], "Ga3": [10.78, 1.68, 2.45], "Ga4": [3.16, 4.22, 8.77], "Ga5": [2.85, 0.72, 4.8], "Ga6": [7.01, 8.14, 6.9], "Ga7": [9.15, 3.21, 10.74], "Ga8": [-0.01, 5.17, 2.72], "Ga9": [3.76, 7.09, 9.47], "Ga10": [5.55, 5.18, 7.57], "Ga11": [4.86, 7.73, 2.02], "Ga12": [4.9, 6.99, 5.09], "Ga13": [1.64, 10.48, 9.37], "Ga14": [3.97, 1.52, 7.95], "Ga15": [0.06, 2.41, 5.04], "In16": [0.74, 5.44, 10.12], "In17": [9.33, 0.13, 10.84], "In18": [3.83, 9.48, 6.91], "In19": [6.89, 8.58, 10.39], "In20": [1.81, 6.89, 6.87], "In21": [9.7, 8.4, 8.48], "In22": [9.42, 7.43, 0.89], "In23": [0.25, 2.29, 8.01], "In24": [10.63, 9.72, 3.07], "In25": [7.03, 9.74, 2.78], "In26": [8.84, 0.07, 5.67], "In27": [7.78, 1.88, 2.81], "In28": [2.65, 11.22, 1.82], "In29": [6.36, 1.34, 10.68], "In30": [6.59, 5.05, 0.94], "O31": [7.24, 0.03, 4.24], "O32": [2.4, 2.44, 8.46], "O33": [6.36, 2.83, 1.26], "O34": [9.89, 6.07, 4.13], "O35": [5.69, 9.21, 1.35], "O36": [6.45, 10.56, 9.72], "O37": [4.61, 5.48, 9.2], "O38": [4.25, 0.77, 0.54], "O39": [7.52, 0.29, 1.38], "O40": [4.84, 8.38, 10.06], "O41": [3.23, 7.75, 5.34], "O42": [2.32, 6.85, 10.66], "O43": [8.4, 1.73, 9.76], "O44": [2.53, 4.11, 10.57], "O45": [-0.14, 0.96, 6.41], "O46": [4.26, 1.05, 6.19], "O47": [8.71, 8.5, 2.8], "O48": [10.74, 3.49, 9.83], "O49": [7.59, 7.55, 8.59], "O50": [2.96, 8.03, 8.11], "O51": [9.97, 6.67, 9.68], "O52": [7.92, 4.44, 10.33], "O53": [2.38, 10.36, 5.8], "O54": [7.41, 1.24, 6.77], "O55": [4.79, 6.08, 1.21], "O56": [9.07, 9.21, 10.45], "O57": [1.63, 5.49, 5.31], "O58": [1.62, 2.02, 1.53], "O59": [10.26, 9.62, 5.09], "O60": [10.41, 0.04, 1.59], "O61": [4.02, 0.57, 3.37], "O62": [1.85, 5.41, 2.53], "O63": [0.33, 8.14, 1.71], "O64": [2.05, 2.44, 4.96], "O65": [2.31, 9.88, 11.06], "O66": [9.35, 2.55, 1.52], "O67": [4.03, 3.65, 2.54], "O68": [5.84, 9.59, 6.77], "O69": [3.09, 8.12, 2.42], "O70": [3.36, 10.88, 8.65], "O71": [6.24, 2.58, 4.07], "O72": [5.53, 6.85, 6.8], "O73": [7.85, 7.39, 5.49], "O74": [10.42, 3.55, 6.54], "O75": [10.58, 7.14, 6.85], "O76": [5.79, 7.75, 3.66], "O77": [4.19, 3.95, 7.16], "O78": [1.3, 11.23, 3.43], "O79": [8.48, 9.68, 7.24], "O80": [10.24, 5.44, 1.14], "O81": [9.61, 1.44, 4.08], "O82": [7.25, 4.56, 7.67], "O83": [7.41, 6.98, 0.69], "O84": [0.5, 0.83, 9.68], "O85": [4.46, 5.23, 4.71], "O86": [0.61, 9.52, 8.22], "O87": [7.01, 5.08, 3.0], "O88": [1.76, 5.32, 8.25], "O89": [5.48, 2.07, 8.86], "O90": [0.21, 3.41, 3.37], "Zn91": [6.93, 10.81, 7.91], "Zn92": [4.45, 10.25, 10.31], "Zn93": [3.23, 5.01, 1.14], "Zn94": [7.74, 6.73, 3.68], "Zn95": [10.51, 5.32, 5.87], "Zn96": [1.59, 2.38, 10.54], "Zn97": [7.19, 2.69, 8.01], "Zn98": [9.67, 7.8, 5.23], "Zn99": [2.2, 3.36, 3.05], "Zn100": [2.99, 4.13, 5.66], "Zn101": [5.96, 1.13, 5.34], "Zn102": [0.63, 10.22, 6.4], "Zn103": [4.82, 1.91, 2.2], "Zn104": [8.26, 5.74, 8.96], "Zn105": [2.43, 6.71, 3.83], "N106": [6.11, 4.49, 9.82]}}, "gap_in_hse06_ev": 2.77, "gap_in_r2scan_ev": 1.54, "levels": [{"charges": "+1/0", "above_valence_edge_in_hse06_ev": 1.88, "below_conduction_edge_in_hse06_ev": 0.89, "above_valence_edge_in_r2scan_ev": 0.85}, {"charges": "0/−1", "above_valence_edge_in_hse06_ev": 2.84, "below_conduction_edge_in_hse06_ev": -0.07, "above_valence_edge_in_r2scan_ev": 1.83, "notes_on_hse06": ["Here it lies above the conduction edge, so charge −1 is at best metastable."]}, {"charges": "−1/−2", "above_valence_edge_in_hse06_ev": 3.8, "below_conduction_edge_in_hse06_ev": -1.03, "above_valence_edge_in_r2scan_ev": 2.63, "notes_on_hse06": ["Here it lies above the conduction edge, so charge −2 is at best metastable."]}, {"charges": "−2/−3", "above_valence_edge_in_hse06_ev": 2.13, "below_conduction_edge_in_hse06_ev": 0.64, "above_valence_edge_in_r2scan_ev": 1.21, "notes_on_hse06": ["Here neither charge is the lowest anywhere in the gap."]}, {"charges": "−1/−3", "above_valence_edge_in_hse06_ev": 2.97, "below_conduction_edge_in_hse06_ev": -0.2, "above_valence_edge_in_r2scan_ev": 1.92, "notes_on_hse06": ["Here it lies above the conduction edge, so charge −3 is at best metastable."]}], "vertical_levels": [{"from_charge": "0", "to_charge": "+1", "above_valence_edge_in_hse06_ev": 0.5, "below_conduction_edge_in_hse06_ev": 2.27}, {"from_charge": "−1", "to_charge": "0", "above_valence_edge_in_hse06_ev": 1.05, "below_conduction_edge_in_hse06_ev": 1.72}, {"from_charge": "−2", "to_charge": "−3", "above_valence_edge_in_hse06_ev": 3.48, "below_conduction_edge_in_hse06_ev": -0.71, "notes_on_hse06": ["Here it lies within the conduction band."]}], "u_by_charge_in_hse06_ev": {"0": 0.96, "−1": 0.97, "−2": -1.67}, "states_in_hse06": [{"charge": "+1", "unpaired_electrons": 0, "carriers": "on or beside the defect", "lowest_of_the_charges_tried_at_fermi_levels": "below 1.88 eV", "formation_energy_in_hse06_ev": 1.1, "formation_energy_in_r2scan_ev": 1.99, "correction_included_in_hse06_ev": 0.18, "bonds_of_the_added_N": "O at 1.42, O at 1.48, Zn at 2.11, In at 2.32 Å", "new_bonds_between_anions": ["O43–N106 at 1.42 Å", "O52–N106 at 1.48 Å"], "unpaired_electrons_tried_in_either_method": [0, 2], "starts": {"HSE06": 2, "r²SCAN": 26}, "largest_force_ev_per_angstrom": 0.023, "relaxed_positions_of_atoms_that_moved_over_0.15_angstrom": {"Ga3": [10.78, 1.21, 2.44], "Ga4": [3.69, 4.12, 8.9], "Ga5": [3.04, 0.75, 4.96], "Ga6": [7.04, 8.32, 6.82], "Ga7": [9.66, 3.67, 11.28], "Ga8": [-0.08, 5.16, 2.85], "Ga10": [5.69, 5.4, 7.47], "Ga12": [4.83, 7.2, 5.03], "Ga14": [3.71, 1.53, 7.93], "In16": [1.04, 5.48, 9.92], "In17": [8.75, 0.05, 10.93], "In18": [3.92, 9.51, 7.1], "In19": [6.87, 8.48, 10.19], "In22": [9.33, 7.31, 0.77], "In23": [0.12, 2.2, 8.19], "In24": [10.48, 9.41, 2.96], "In28": [2.74, 10.9, 1.95], "In29": [6.06, 1.65, 10.51], "In30": [6.38, 5.03, 0.82], "O32": [2.26, 2.69, 7.89], "O33": [6.1, 3.01, 1.15], "O35": [5.92, 8.99, 1.16], "O36": [6.77, 10.87, 9.77], "O37": [4.97, 5.6, 9.26], "O39": [7.16, 0.44, 1.49], "O40": [4.87, 8.51, 9.68], "O41": [3.03, 7.59, 5.22], "O42": [2.47, 6.82, 10.72], "O43": [9.03, 1.77, 9.61], "O44": [2.76, 4.04, 10.57], "O46": [4.35, 1.21, 6.24], "O47": [8.56, 8.3, 2.58], "O48": [10.99, 3.63, 10.0], "O49": [7.7, 7.6, 8.42], "O51": [10.15, 6.62, 9.72], "O52": [8.15, 3.87, 10.18], "O53": [2.53, 10.34, 5.83], "O54": [7.54, 1.35, 6.68], "O55": [4.7, 6.17, 1.32], "O56": [8.94, 9.11, 10.43], "O57": [1.55, 5.17, 5.6], "O58": [1.55, 1.9, 1.68], "O60": [9.97, -0.22, 1.56], "O63": [0.27, 7.9, 1.59], "O64": [1.96, 2.27, 4.98], "O66": [9.4, 2.37, 1.62], "O67": [3.91, 3.63, 2.67], "O68": [5.89, 9.79, 6.83], "O69": [3.14, 8.69, 2.15], "O72": [5.49, 7.1, 6.74], "O73": [7.79, 7.66, 5.32], "O74": [10.05, 3.43, 6.7], "O76": [5.62, 8.1, 3.65], "O77": [4.4, 4.16, 7.08], "O78": [1.09, 10.9, 3.18], "O80": [9.97, 5.24, 1.29], "O82": [7.44, 4.89, 7.54], "O83": [7.5, 6.52, 0.01], "O84": [0.87, 0.99, 9.71], "O85": [4.51, 5.46, 4.54], "O86": [0.53, 9.64, 8.16], "O87": [6.94, 5.17, 2.87], "O88": [2.4, 5.54, 8.38], "O89": [4.71, 2.46, 9.14], "O90": [0.14, 3.51, 3.64], "Zn91": [7.08, 10.98, 7.91], "Zn95": [10.42, 5.19, 5.97], "Zn96": [1.75, 2.39, 10.73], "Zn97": [7.97, 3.07, 7.4], "Zn98": [9.67, 7.75, 5.4], "Zn99": [2.06, 3.18, 3.15], "Zn100": [2.71, 3.75, 6.22], "Zn102": [0.71, 10.23, 6.28], "Zn105": [2.59, 5.99, 4.11], "N106": [7.89, 2.6, 9.45]}}, {"charge": "0", "unpaired_electrons": 1, "carriers": "on or beside the defect", "lowest_of_the_charges_tried_at_fermi_levels": "above 1.88 eV", "formation_energy_in_hse06_ev": 2.98, "formation_energy_in_r2scan_ev": 2.85, "bonds_of_the_added_N": "O at 1.31, Ga at 1.91, Zn at 1.95 Å", "new_bonds_between_anions": ["O82–N106 at 1.31 Å"], "atoms_with_most_spin": [{"atom": "N106", "spin": 0.59}, {"atom": "O82", "spin": 0.35, "from_the_added_atom_angstrom": 1.3, "bonds": "N at 1.31, Zn at 2.06 Å"}], "other_minima": [{"uncorrected_energy_over_this_in_hse06_ev": 0.4, "unpaired_electrons": 1}, {"uncorrected_energy_over_this_in_hse06_ev": 1.4, "unpaired_electrons": 1, "carriers": "some spread over the cell"}], "unpaired_electrons_tried_in_either_method": [1, 3], "starts": {"HSE06": 3, "r²SCAN": 26}, "largest_force_ev_per_angstrom": 0.044, "relaxed_positions_of_atoms_that_moved_over_0.15_angstrom": {"Ga2": [5.47, 4.06, 3.74], "Ga3": [10.7, 1.81, 2.41], "Ga10": [5.43, 5.09, 7.44], "Ga12": [4.77, 6.88, 5.14], "Ga14": [3.99, 1.67, 7.91], "In19": [6.94, 8.72, 10.59], "In22": [9.48, 7.53, 1.02], "In25": [7.07, 9.06, 3.47], "In27": [7.74, 1.64, 2.74], "O31": [7.28, -0.13, 4.21], "O34": [9.84, 5.96, 4.29], "O35": [6.08, 9.08, 1.63], "O39": [7.52, 0.39, 1.12], "O40": [4.8, 8.37, 10.46], "O43": [8.48, 1.77, 9.62], "O47": [8.94, 8.59, 2.78], "O50": [3.15, 8.02, 8.1], "O51": [10.1, 6.83, 9.81], "O71": [6.23, 2.4, 4.0], "O73": [7.76, 7.73, 5.24], "O76": [5.56, 7.59, 3.7], "O77": [4.05, 3.78, 7.27], "O82": [7.94, 4.84, 6.29], "O83": [7.55, 6.86, 0.49], "O85": [4.59, 5.02, 5.02], "O87": [6.94, 4.98, 3.13], "Zn94": [7.83, 5.89, 4.52], "Zn95": [10.54, 5.29, 6.09], "Zn97": [7.37, 2.56, 8.02], "Zn104": [8.27, 6.07, 9.57], "Zn105": [2.34, 6.85, 3.8], "N106": [7.18, 4.33, 7.22]}}, {"charge": "−1", "unpaired_electrons": 0, "carriers": "on or beside the defect", "formation_energy_in_hse06_ev": 5.81, "formation_energy_in_r2scan_ev": 4.67, "correction_included_in_hse06_ev": 0.02, "bonds_of_the_added_N": "O at 1.46, Ga at 1.93, Zn at 1.96, Zn at 2.08 Å", "new_bonds_between_anions": ["O82–N106 at 1.46 Å"], "other_minima": [{"uncorrected_energy_over_this_in_hse06_ev": 0.27, "unpaired_electrons": 0}], "unpaired_electrons_tried_in_either_method": [0, 2], "starts": {"HSE06": 2, "r²SCAN": 28}, "largest_force_ev_per_angstrom": 0.027, "relaxed_positions_of_atoms_that_moved_over_0.15_angstrom": {"Ga2": [5.42, 4.07, 3.67], "Ga12": [4.75, 6.87, 5.14], "In19": [6.92, 8.67, 10.56], "In25": [7.06, 9.1, 3.42], "In27": [7.72, 1.68, 2.75], "O34": [9.8, 5.98, 4.25], "O35": [6.01, 9.11, 1.62], "O39": [7.52, 0.38, 1.15], "O40": [4.78, 8.37, 10.43], "O47": [8.92, 8.61, 2.75], "O71": [6.22, 2.44, 4.01], "O73": [7.74, 7.79, 5.22], "O74": [10.58, 3.47, 6.62], "O76": [5.52, 7.66, 3.72], "O82": [8.13, 5.0, 6.34], "O83": [7.5, 6.9, 0.56], "O85": [4.42, 5.08, 4.8], "O87": [6.91, 5.01, 3.15], "Zn94": [7.78, 5.87, 4.6], "Zn95": [10.27, 5.28, 6.15], "Zn97": [7.33, 2.7, 7.91], "Zn100": [2.87, 4.14, 5.75], "Zn104": [8.22, 5.82, 9.11], "N106": [7.46, 4.63, 7.58]}}, {"charge": "−2", "unpaired_electrons": 1, "carriers": "on or beside the defect", "formation_energy_in_hse06_ev": 9.61, "formation_energy_in_r2scan_ev": 7.3, "correction_included_in_hse06_ev": 0.03, "bonds_of_the_added_N": "Ga at 1.91, Zn at 1.92, Zn at 2.12, Zn at 2.31 Å", "atoms_with_most_spin": [{"atom": "N106", "spin": 0.84}], "other_minima": [{"uncorrected_energy_over_this_in_hse06_ev": 0.22, "unpaired_electrons": 1}], "unpaired_electrons_tried_in_either_method": [1], "starts": {"HSE06": 2, "r²SCAN": 26}, "largest_force_ev_per_angstrom": 0.028, "relaxed_positions_of_atoms_that_moved_over_0.15_angstrom": {"Ga2": [5.29, 4.1, 3.5], "Ga4": [3.4, 4.11, 8.73], "Ga10": [5.72, 5.27, 7.69], "Ga14": [3.82, 1.44, 7.89], "Ga15": [-0.76, 2.78, 5.04], "In17": [8.75, 0.04, 11.29], "In21": [9.71, 8.53, 8.58], "In22": [9.43, 7.45, 1.07], "In25": [6.91, 9.68, 2.97], "In27": [7.77, 2.35, 2.92], "In29": [6.17, 1.67, 10.39], "O31": [7.05, -0.45, 4.69], "O32": [2.4, 2.63, 7.88], "O34": [9.86, 6.2, 3.84], "O35": [5.78, 9.06, 1.36], "O36": [6.44, 10.73, 9.78], "O37": [4.74, 5.54, 9.27], "O39": [7.24, 0.45, 1.9], "O43": [8.34, 1.59, 10.0], "O44": [2.61, 4.01, 10.48], "O45": [-0.34, 1.15, 6.31], "O46": [4.35, 0.86, 6.24], "O47": [8.75, 8.82, 2.6], "O51": [10.14, 6.84, 9.79], "O52": [7.88, 4.33, 10.24], "O56": [8.91, 9.24, 10.53], "O60": [10.36, 0.12, 1.45], "O61": [3.97, 0.34, 3.32], "O62": [1.88, 5.23, 2.49], "O64": [2.45, 2.49, 4.85], "O66": [9.35, 2.7, 1.58], "O67": [4.01, 3.45, 2.35], "O68": [5.82, 9.46, 7.01], "O69": [3.12, 7.97, 2.47], "O71": [5.95, 2.4, 3.97], "O73": [8.1, 6.9, 5.77], "O74": [10.22, 3.75, 6.79], "O75": [10.52, 7.15, 6.99], "O77": [4.38, 4.2, 7.06], "O78": [1.18, 11.28, 3.34], "O81": [9.41, 1.3, 3.98], "O82": [8.36, 3.57, 4.92], "O83": [7.53, 6.81, 0.45], "O84": [0.82, 1.03, 9.54], "O85": [4.37, 5.33, 4.46], "O86": [0.52, 9.72, 8.2], "O87": [6.93, 4.78, 2.96], "O88": [1.99, 5.39, 8.37], "O89": [4.89, 2.44, 8.99], "O90": [0.12, 3.36, 3.5], "Zn94": [8.1, 5.49, 4.31], "Zn95": [9.4, 5.54, 6.9], "Zn97": [7.8, 3.1, 6.8], "Zn98": [9.8, 7.67, 5.14], "Zn102": [0.57, 10.4, 6.35], "Zn103": [4.99, 1.64, 2.21], "Zn104": [8.36, 5.99, 9.49], "Zn105": [2.52, 6.54, 3.84], "N106": [7.57, 4.79, 7.68]}}, {"charge": "−3", "unpaired_electrons": 0, "formation_energy_in_hse06_ev": 11.75, "formation_energy_in_r2scan_ev": 8.51, "correction_included_in_hse06_ev": 0.5, "bonds_of_the_added_N": "Ga at 1.86, Ga at 1.89, Ga at 1.89, In at 2.37 Å", "other_minima": [{"uncorrected_energy_over_this_in_hse06_ev": 0.19, "unpaired_electrons": 0}], "unpaired_electrons_tried_in_either_method": [0], "starts": {"HSE06": 2, "r²SCAN": 18}, "largest_force_ev_per_angstrom": 0.02, "relaxed_positions_of_atoms_that_moved_over_0.15_angstrom": {"Ga1": [1.84, 8.26, 0.79], "Ga2": [5.44, 4.47, 3.89], "Ga4": [3.65, 4.07, 9.3], "Ga5": [2.89, 0.56, 4.68], "Ga6": [7.08, 8.42, 6.81], "Ga7": [9.05, 3.07, 10.83], "Ga10": [5.45, 5.47, 7.19], "Ga12": [4.77, 7.47, 4.94], "Ga13": [1.67, 10.59, 9.22], "Ga14": [4.03, 1.35, 7.76], "In16": [0.63, 5.36, 10.18], "In17": [8.68, -0.1, 11.08], "In18": [3.85, 9.23, 7.11], "In19": [6.85, 8.45, 10.28], "In20": [2.07, 6.43, 7.17], "In23": [0.53, 2.79, 7.99], "In25": [6.96, 9.67, 2.96], "In26": [8.97, 0.11, 5.77], "In28": [2.85, 10.94, 1.78], "In29": [6.07, 1.8, 10.56], "In30": [6.31, 4.9, 0.8], "O31": [7.34, 0.03, 4.41], "O32": [2.99, 2.88, 7.93], "O33": [6.43, 2.79, 1.45], "O35": [5.97, 8.83, 1.29], "O36": [6.64, 10.59, 9.9], "O37": [5.06, 3.7, 10.38], "O39": [7.28, 0.24, 1.73], "O40": [4.86, 8.48, 9.65], "O41": [3.02, 7.61, 5.55], "O43": [8.26, 1.6, 10.01], "O44": [2.38, 4.12, 10.7], "O46": [4.27, 1.37, 5.95], "O47": [8.64, 8.37, 2.7], "O48": [10.67, 3.35, 10.07], "O49": [7.65, 7.6, 8.42], "O50": [2.62, 8.1, 8.28], "O52": [7.83, 4.22, 10.25], "O53": [2.58, 10.37, 5.95], "O54": [7.59, 1.39, 6.76], "O55": [4.63, 6.26, 0.84], "O57": [1.84, 5.05, 5.55], "O58": [1.59, 1.88, 1.68], "O60": [10.19, 0.04, 1.54], "O64": [2.0, 2.24, 4.88], "O65": [2.08, 9.98, 10.89], "O66": [9.26, 2.63, 1.67], "O67": [4.01, 3.76, 2.77], "O68": [5.8, 9.82, 6.91], "O69": [3.15, 8.68, 1.97], "O72": [5.57, 7.21, 6.54], "O73": [7.87, 7.73, 5.31], "O74": [10.27, 3.52, 6.47], "O75": [10.75, 7.12, 6.88], "O76": [5.35, 8.68, 3.77], "O77": [4.83, 4.52, 5.69], "O78": [1.5, 10.87, 3.36], "O82": [7.08, 4.8, 7.66], "O83": [7.42, 6.64, 0.21], "O84": [1.18, 1.25, 9.27], "O85": [4.45, 6.27, 3.57], "O86": [0.42, 9.78, 8.2], "O87": [6.86, 5.28, 2.96], "O88": [1.09, 4.87, 8.21], "O89": [5.66, 1.74, 8.48], "Zn91": [6.95, 11.06, 8.05], "Zn92": [4.63, 10.31, 10.21], "Zn94": [7.97, 6.64, 3.71], "Zn95": [10.65, 5.31, 6.04], "Zn96": [1.5, 2.37, 10.76], "Zn97": [7.13, 2.95, 7.72], "Zn98": [9.78, 7.82, 5.35], "Zn100": [3.13, 3.55, 5.97], "Zn103": [4.93, 2.05, 2.47], "Zn104": [8.12, 5.81, 9.2], "Zn105": [2.53, 6.21, 4.16], "N106": [3.97, 5.65, 8.35]}}]}